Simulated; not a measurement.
{"formula": "MgAg5Ga6", "space_group": "C2/m", "property": "relaxed structure and formation energy", "method": {"name": "r²SCAN", "program": "dft", "known_error": "On alloys and other crystals with few anions or none in our tests, it missed measured formation enthalpies by 0.05 eV per atom and volumes by 1.5% on average. Its competing phases and elements may have used any of our builds. Put on one zero, their energies agreed within 0.13 meV per atom in nine of ten, but about one magnetic run in fifty ended in another state."}, "notes": ["A learned potential took the relaxation's first steps, and DFT finished it. No distortion of lower symmetry was looked for, except any that an order of spins or orbitals brings, so the crystal may be unstable against one.", "The hull is built from a list of measured and predicted phases of these elements, in the same method. Most of those were relaxed by a learned potential and then loosely by DFT, which in a few left the potential's cell as it was.", "In our tests the cohesive energies of 22 transition metals missed by 0.4 eV per atom on average, and a compound carries its elements' errors in proportion.", "The states at the Fermi level are averaged over about 0.1 eV.", "A label such as Ag1 counts that element's sites, in the structure's order.", "The formation energy is relative to hcp Mg, fcc Ag and α-Ga."], "structure": {"cell": {"a": 4.191, "b": 11.818, "c": 8.566, "beta": 99.75}, "sites": [["Mg", "2a", 0, 0, 0], ["Ag", "2c", 0, 0, 0.5], ["Ag", "4g", 0, 0.333, 0], ["Ag", "4h", 0, 0.3323, 0.5], ["Ga", "4i", 0.4889, 0, 0.7483], ["Ga", "8j", 0.0034, 0.1674, 0.7465]], "relaxed_in": "r²SCAN", "before_relaxation": {"source": "a calculated one from the Alexandria database", "space_group": "C2/m", "cell": {"a": 4.162, "b": 12.361, "c": 8.433, "beta": 96.04}, "sites": [["Mg", "2a", 0, 0, 0], ["Ag", "2c", 0, 0, 0.5], ["Ag", "4g", 0, 0.334, 0], ["Ag", "4h", 0, 0.3328, 0.5], ["Ga", "4i", 0.496, 0, 0.7463], ["Ga", "8j", 0.0036, 0.1679, 0.7473]]}}, "values": {"formation_energy_eV_per_atom": 0.025, "energy_above_hull_meV_per_atom": 73, "cohesive_energy_eV_per_atom": 2.73, "band_gap_eV": 0.0, "states_at_fermi_level_per_eV_per_atom": 0.29, "unenhanced_sommerfeld_coefficient_mJ_per_K2_per_mol_of_atoms": 0.68, "density_g_per_cm3": 7.8, "volume_Å3_per_atom": 17.42, "magnetic_order": "none", "dimensions_of_bonding": 3, "is_polar": false, "nearest_neighbours_Å": {"Ag–Ga": 2.69, "Mg–Ga": 2.77}, "neighbours": {"Mg": "8 Ga (2 at 2.77, 4 at 2.94 and 2 at 3.22 Å) and 4 Ag at 2.88 Å [cuboctahedron]", "Ag1": "8 Ga (2 at 2.69, 4 at 2.89 and 2 at 3.26 Å) and 4 Ag at 2.88 Å [cuboctahedron]", "Ag2": "8 Ga at 2.74 to 3.27 Å, 2 Ag at 2.87 Å and 2 Mg at 2.88 Å [cuboctahedron]", "Ag3": "8 Ga at 2.72 to 3.21 Å and 4 Ag (2 at 2.86 and 2 at 2.88 Å) [cuboctahedron]", "Ga1": "6 Ag at 2.69 to 3.26 Å, 2 Mg at 2.77 and 3.22 Å and 4 Ga (2 at 2.84 and 2 at 2.93 Å) [cuboctahedron]", "Ga2": "7 Ag at 2.72 to 3.27 Å, 4 Ga (1 at 2.84, 2 at 2.86 and 1 at 2.93 Å) and 1 Mg at 2.94 Å [cuboctahedron]"}, "lowest_mixture_of_other_formulas": [{"formula": "Ag3Ga", "space_group": "R3", "share_of_atoms": 0.556, "formation_energy_eV_per_atom": -0.014, "structure_is_by_analogy": true}, {"formula": "Mg2Ga5", "space_group": "I4/mmm", "share_of_atoms": 0.292, "formation_energy_eV_per_atom": -0.137, "structure_is_from": "the Materials Project"}, {"formula": "Ga", "share_of_atoms": 0.153}], "energy_above_that_mixture_meV_per_atom": 73}, "notes_on_the_results": {"notes": ["Another structure of this formula, one from Alexandria in space group C2/m too but with its atoms arranged differently, lies 8 meV per atom below the crystal. That structure has a formation energy of 0.017 eV per atom and 17.4 Å³ per atom, and is listed with 12 atoms in its primitive cell. On its own mesh of k-points, that structure's gap is zero in r²SCAN.", "No lower state came from starting with parallel spins."]}, "run_times": {"relaxation_and_ground_state": ["The learned potential PET-MAD, first guess at the structure, which DFT may not use (12 atoms): 13 s on 4 vCPUs (AMD EPYC).", "r²SCAN single point, 2 runs (12 atoms): 14 s (160 k-points, light settings) and 19 s (45 k-points, spin-polarised) on 4 vCPUs (Intel Xeon).", "r²SCAN single point, 3 runs (12 atoms): from 12 s to 17 s (both of those: 160 k-points, spin-polarised, light settings) on 16 vCPUs (Intel Xeon), summing to 44 s.", "r²SCAN relaxation, 3 runs (12 atoms): from 27 s (216 k-points, 6 steps) to 63 s (216 k-points, 15 steps) on 16 vCPUs (Intel Xeon), summing to 2.0 min.", "r²SCAN single point with band energies (12 atoms, 240 k-points, bands at 294 k-points): 40 s on 16 vCPUs (Intel Xeon).", "Together these used 58 vCPU-minutes."]}}